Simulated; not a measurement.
{"formula": "Li3Ni3FeO8", "space_group": "P-1", "property": "orbital make-up of the electronic states", "method": {"name": "r²SCAN+U (U = 2.4 eV on Ni and 2.5 eV on Fe), with Löwdin's projections of the states", "program": "our DFT code", "known_error": "In our tests on eleven compounds of Cr to Ni, VASP's U, which acts on other orbitals than our DFT code's, gave the d states 1 to 9 points more of the valence edge, in one made the lowest empty state another band's, and moved the d states' centre up by up to 0.4 eV and the anion's p down by up to 0.6 in the five where those were compared, while another choice of orbitals often changes a share by 10 to 60% of itself."}, "notes": ["Our DFT code projects the states on free atoms' orbitals, made orthogonal by Löwdin's method, and our own script averages over energy, so counts and shares are approximate.", "A shell's centre is the mean energy of the middle 80% of its filled states, over all its element's atoms, and its marks are the means around their 10% and 90% points. Its count includes its share of the bonds, so a formally empty shell has one too.", "What a shell has below the lowest energy that is counted, as in the 2s bands of N, O and F, is left out, so its count can be short.", "Energies are from the valence-band top, and states are counted down to −12 eV. A shell may have gaps between its marks, so its centre is a mean and needn't be a level. Weight in a distant band can pull a mark far out, and the centre too.", "The U lowers the filled states of the shell that it acts on and raises the empty ones, so these figures depend on its size.", "The shares of the highest filled and the lowest empty state are means over any states that are degenerate with them. Those within 0.3 eV can differ, since a flatter band nearby can outweigh that state.", "The rest of the states lies in shells that aren't named, such as most elements' outer s, or in no orbital, as between the atoms. Most metals' empty p shells aren't projected on, so their neighbours' counts and shares take in part of that weight.", "The remaining notes are on the crystal's structure and ground state.", "In our tests on oxides, the gap in r²SCAN with a U missed measured ones by 0.5 eV on average, and was about as often too wide as too narrow.", "r²SCAN+U can choose the wrong magnetic order, or give one to a crystal that really has none."], "caution": "The crystal's structure or ground state is in some doubt; see the notes after the results.", "values": {"filled_shells": {"Ni 3d": {"electrons_per_atom": 8.0, "centre_eV": -4.05, "lower_mark_eV": -6.3, "upper_mark_eV": -1.9}, "Fe 3d": {"electrons_per_atom": 5.6, "centre_eV": -6.13, "lower_mark_eV": -7.5, "upper_mark_eV": -2.3}, "O 2p": {"electrons_per_atom": 5.1, "centre_eV": -3.54, "lower_mark_eV": -6.3, "upper_mark_eV": -1.3}}, "shares_within_0.3_eV_of_the_valence_band_top_percent": {"O 2p": 77, "Ni 3d": 11, "Fe 3d": 11, "the rest": 2}, "shares_within_0.3_eV_of_the_conduction_band_bottom_percent": {"O 2p": 55, "Ni 3d": 40, "the rest": 5}, "shares_of_the_highest_filled_state_percent": {"O 2p": 78, "Fe 3d": 14, "Ni 3d": 7, "the rest": 1}, "shares_of_the_lowest_empty_state_percent": {"O 2p": 52, "Ni 3d": 41, "the rest": 7}, "other_spins_edge_below_the_valence_band_top_eV": 0.36, "other_spins_edge_above_the_conduction_band_bottom_eV": 0.21, "top_and_bottom_have_opposite_spins": true}, "structure": {"cell": {"a": 5.729, "b": 5.738, "c": 5.756, "alpha": 118.89, "beta": 90.5, "gamma": 119.63}, "sites": [["Li", "1a", 0, 0, 0], ["Li", "1c", 0, 0.5, 0], ["Li", "1d", 0.5, 0, 0], ["Ni", "1b", 0, 0, 0.5], ["Ni", "1f", 0.5, 0, 0.5], ["Ni", "1g", 0, 0.5, 0.5], ["Fe", "1h", 0.5, 0.5, 0.5], ["O", "2i", 0.2022, 0.9502, 0.7154], ["O", "2i", 0.2424, 0.5119, 0.7309], ["O", "2i", 0.249, 0.5374, 0.2914], ["O", "2i", 0.2526, 0.0112, 0.287]], "relaxed_in": "r²SCAN+U (U = 2.4 eV on Ni and 2.5 eV on Fe)", "starting_structure": "a calculated one from the Materials Project"}, "ground_state": {"method": "r²SCAN+U", "program": "our DFT code", "energy_above_hull_meV_per_atom": 34, "magnetic_order": "ferrimagnetic"}, "notes_on_the_results": {"notes": ["The remaining notes are on the crystal's structure and ground state.", "The crystal's relaxation began in space group C2/m with 15 atoms in the primitive cell, and didn't keep that symmetry.", "Against the structure on which the magnetic orders were first compared, the lowest one's relaxation strains the crystal by up to 1.3% and shifts atoms by up to 0.18 Å.", "The electrons with a U may settle in several states, and this is the lowest that a search found in this cell."]}, "run_times": {"this_property": ["Our DFT code, r²SCAN+U single point with density of states (15 atoms, 252 k-points, 2,016-point k-mesh for the density of states, spin-polarised): 3.2 min on 16 vCPUs (Intel Xeon)."]}}